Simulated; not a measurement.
{"formula": "CsNaHfO3", "space_group": "Cmcm", "property": "relaxed structure and formation energy", "method": {"name": "r²SCAN", "program": "dft", "known_error": "On oxides and halides in our tests, it missed measured formation enthalpies by 0.07 eV per atom and volumes by 1% on average. Its competing phases and elements may have used any of our builds. Put on one zero, their energies agreed within 0.13 meV per atom in nine of ten, but about one magnetic run in fifty ended in another state."}, "notes": ["A learned potential took the relaxation's first steps, and DFT finished it. No distortion of lower symmetry was looked for, except any that an order of spins or orbitals brings, so the crystal may be unstable against one.", "The values with spin–orbit coupling rest on a further run, with no atom moved. All the others leave it out.", "The hull is built from a list of measured and predicted phases of these elements, in the same method. Most of those were relaxed by a learned potential and then loosely by DFT, which in a few left the potential's cell as it was.", "In our tests the cohesive energies of 22 transition metals missed by 0.4 eV per atom on average, and a compound carries its elements' errors in proportion.", "A label such as O1 counts that element's sites, in the structure's order.", "The formation energy is relative to bcc Cs, bcc Na, hcp Hf and O₂ molecules.", "Our list of phases has no other structure of this formula, so none was compared.", "The gap in r²SCAN is typically 20 to 30% too narrow, by our tests."], "structure": {"cell": {"a": 6.138, "b": 11.51, "c": 5.897}, "sites": [["Cs", "4c", 0, 0.2306, 0.25], ["Na", "4c", 0, 0.9252, 0.25], ["Hf", "4c", 0, 0.5529, 0.25], ["O", "4c", 0, 0.7179, 0.25], ["O", "8e", 0.2821, 0, 0]], "relaxed_in": "r²SCAN", "before_relaxation": {"source": "a calculated one, made by putting other elements into a structure from the Materials Project or the Crystallography Open Database and relaxing it with the learned potential PET-OMat", "space_group": "Cmcm", "cell": {"a": 6.212, "b": 11.707, "c": 5.929}, "sites": [["Cs", "4c", 0, 0.2312, 0.25], ["Na", "4c", 0, 0.9245, 0.25], ["Hf", "4c", 0, 0.5525, 0.25], ["O", "4c", 0, 0.716, 0.25], ["O", "8e", 0.2841, 0, 0]]}}, "values": {"formation_energy_eV_per_atom": -2.738, "energy_above_hull_meV_per_atom": 34, "cohesive_energy_eV_per_atom": 5.51, "band_gap_eV": 4.6, "gap_is_direct": false, "least_direct_gap_eV": 4.73, "density_g_per_cm3": 6.1, "volume_Å3_per_atom": 17.36, "magnetic_order": "none", "formation_energy_with_spin_orbit_eV_per_atom": -2.737, "band_gap_with_spin_orbit_eV": 4.59, "least_direct_gap_with_spin_orbit_eV": 4.72, "dimensions_of_bonding": 3, "is_polar": false, "nearest_neighbours_Å": {"Hf–O": 1.9, "Na–O": 2.39, "Cs–O": 3.01}, "neighbours": {"Cs": "12 O (4 at 3.01 to 3.07 and 8 at 3.50 to 3.68 Å), 3 Na (2 at 3.45 and 1 at 3.52 Å) and 3 Hf (2 at 3.69 and 1 at 3.71 Å) [distorted CsO₁₂ cuboctahedron]", "Na": "5 O (1 at 2.39 and 4 at 2.43 Å) [NaO₅ square pyramid]", "Hf": "5 O (1 at 1.90 and 4 at 2.08 Å) [HfO₅ square pyramid]", "O1": "1 Hf at 1.90 Å, 1 Na at 2.39 Å and 4 Cs (2 at 3.01 and 2 at 3.07 Å)", "O2": "2 Hf at 2.08 Å (100° apart), 2 Na at 2.43 Å and 4 Cs (2 at 3.50 and 2 at 3.68 Å)"}, "shortest_distances_of_other_pairs_Å": {"Hf–Hf": 3.19, "Na–Hf": 3.4, "Na–Na": 3.41}, "lowest_mixture_of_other_formulas": [{"formula": "Cs2HfO3", "space_group": "Cmcm", "share_of_atoms": 0.5, "formation_energy_eV_per_atom": -2.696, "structure_is_from": "the Materials Project"}, {"formula": "Na2HfO3", "space_group": "C2/c", "share_of_atoms": 0.5, "formation_energy_eV_per_atom": -2.848, "structure_is_by_analogy": true}], "energy_above_that_mixture_meV_per_atom": 34}, "notes_on_the_results": {"notes": ["Through its 5 O, Na shares edges with 2 Na and 2 Hf, and corners with 5 Hf. Through its 5 O, Hf shares edges with 2 Na and 2 Hf, and corners with 5 Na. That count leaves out Cs.", "No moments survive from a start with parallel spins.", "The band gap is indirect, from the zone-boundary point k = (0, 1, 0) to Γ. The least direct gap lies at Γ. Here k is in the reciprocal axes of the conventional cell."]}, "run_times": {"relaxation_and_ground_state": ["The learned potential PET-MAD, first guess at the structure, which DFT may not use (12 atoms): 11 s on 4 vCPUs (AMD EPYC).", "r²SCAN single point, 3 runs (12 atoms): from 4 s (36 k-points) to 9 s (48 k-points, spin-polarised) on 4 vCPUs (AMD EPYC), summing to 20 s.", "r²SCAN relaxation (12 atoms, 48 k-points, 6 steps): 10 s on 4 vCPUs (AMD EPYC).", "r²SCAN single point with band energies, 2 runs (12 atoms, 48 k-points): 5 s (bands at 8 k-points) and 9 s (bands at 58 k-points) on 4 vCPUs (AMD EPYC).", "r²SCAN+SOC single point with band energies (12 atoms, 36 k-points, bands at 11 k-points): 14 s on 16 vCPUs (Intel Xeon).", "Together these used 7.4 vCPU-minutes."]}}